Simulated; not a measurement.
{"formula": "KH2F3", "space_group": "C2/c", "property": "band gap", "method": {"name": "HSE06, without phonons or spin–orbit coupling, but for the values that name the coupling", "program": "dft"}, "notes": ["HSE06's band edges were sought on its k-mesh, at points where the ground state's bands lie at or near their edges, and where its own levels pointed to a narrower gap. So a place that symmetry doesn't fix is usually taken from those bands, and is only rough.", "Coordinates of k are in the reciprocal axes of the conventional cell."], "caution": "The crystal's structure or ground state is in some doubt; see the notes after the results.", "structure": {"cell": {"a": 8.322, "b": 6.351, "c": 6.056, "beta": 115.63}, "sites": [["K", "4e", 0, 0.1533, 0.25], ["H", "8f", 0.1348, 0.3986, 0.8059], ["F", "4e", 0, 0.7313, 0.25], ["F", "8f", 0.228, 0.4875, 0.3348]], "relaxed_in": "r²SCAN", "starting_structure": "a calculated one from the Alexandria database"}, "values": {"band_gap_eV": 9.64, "gap_type": "indirect, but nearly direct", "valence_top_at": "near k = (0, 0.67, 0)", "conduction_bottom_at": "Γ", "least_direct_gap_eV": 9.66, "least_direct_gap_at": "Γ", "band_gap_with_spin_orbit_eV": 9.64}, "ground_state": {"method": "r²SCAN", "program": "dft", "energy_above_hull_meV_per_atom": 10, "band_gap_eV": 8.2, "magnetic_order": "none"}, "notes_on_the_results": {"notes": ["Spin–orbit coupling doesn't change the gap in r²SCAN on this structure, and so is taken not to change HSE06's.", "The remaining notes are on the crystal's structure and ground state.", "The crystal's relaxation moved far from the starting structure.", "The crystal lies 10 meV per atom above another structure of this formula, one built by analogy with a form of CsH₂F₃, in space group P2_12_12_1."], "on_the_method": {"known_error": "In our tests on 19 halides to which it gave over 6 eV, HSE06 was 2 eV narrower than the measured gap on average."}}, "run_times": {"this_property": ["HSE06 single point with band energies (12 atoms, 36 k-points, bands at 4 k-points): 11 s on 16 vCPUs (Intel Xeon).", "r²SCAN+SOC single point with band energies (12 atoms, 60 k-points, with a search for the band edges over many further k-points): 4 s on 16 vCPUs (AMD EPYC).", "Together these used 4.0 vCPU-minutes.", "Of these, the runs added for a study of the band edges with spin–orbit coupling (methods run: r²SCAN+SOC) used 64 vCPU-seconds.", "A calculation may also rest on runs that weren't added for it."]}}